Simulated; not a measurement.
{"formula": "Co(IO3)2·4H2O", "space_group": "P2_1/c", "property": "magnetic ordering temperature, exchange couplings and magnons", "method": {"name": "r²SCAN+rVV10 fit to collinear orders' energies, with a classical Monte Carlo", "program": "The DFT code and UppASD 6.0.2", "known_error": "On insulators in our tests, it came within a quarter of the measured ordering temperature for 8 of 17, and was mostly too high."}, "notes": ["These values belong to the calculated collinear order, which may well not be the real one, and another order would have others.", "The couplings are from the energies of collinear orders, with the relaxed crystal held. 15 runs were made, in cells of up to 84 atoms. The k-meshes have 12 to 24 points.", "The Curie–Weiss temperature is much rougher than an ordering temperature, and can have the wrong sign where couplings compete.", "With the same couplings, quantum spins S would have mean-field and Curie–Weiss temperatures (S + 1)/S times as large as these classical ones.", "The values leave out spin–orbit coupling.", "The remaining notes are on the crystal's structure and ground state.", "Without a U, the gap in r²SCAN+rVV10 of a compound with moments on an open d shell can be several times too narrow.", "r²SCAN+rVV10 can choose the wrong magnetic order, or give one to a crystal that really has none."], "caution": "Some of these results are doubtful; see the notes after them.", "values": {"curie_temperature_K": null}, "structure": {"cell": {"a": 8.325, "b": 6.277, "c": 8.364, "beta": 99.62}, "sites": [["Co", "2a", 0, 0, 0], ["H", "4e", 0.01, 0.1172, 0.3113], ["H", "4e", 0.1598, 0.5101, 0.261], ["H", "4e", 0.2684, 0.613, 0.728], ["H", "4e", 0.2799, 0.7198, 0.5568], ["I", "4e", 0.3399, 0.1854, 0.5339], ["O", "4e", 0.0659, 0.5866, 0.2898], ["O", "4e", 0.1186, 0.2131, 0.4816], ["O", "4e", 0.2412, 0.5937, 0.6099], ["O", "4e", 0.3447, 0.5789, 0.9415], ["O", "4e", 0.3492, 0.1073, 0.744]], "relaxed_in": "r²SCAN+rVV10", "starting_structure": "a measured one from the Crystallography Open Database"}, "ground_state": {"method": "r²SCAN+rVV10", "program": "dft", "energy_above_hull_meV_per_atom": 10, "magnetic_order": "ferromagnetic", "kind_of_order_is_decided_in_this_method": false}, "notes_on_the_results": {"notes": ["The fit is too poor for any of the figures below to be given as a value. Such a misfit comes from couplings of more than two spins, from orbitals that are filled differently in different orders, or from longer couplings than could be fitted.", "They are fitted to E = −Σ J e·e over pairs of unit vectors, so a positive J favours parallel spins. There are 5 couplings, out to 9.2 Å, which take in those of longer bonds. Of the couplings, 4 are too small to tell from none, and taken as none. The fit misses the energies by 0.07 meV per spin, where those energies span 0.34 meV per spin. The spins are Co 3.0 μB, by the orders' net moments.", "The chief couplings in meV, each with the first atom's number of such neighbours: Co–Co +0.06 (4 at 5.23 Å).", "All of one atom's couplings add up to: Co +0.22 meV.", "In the model this order is stable against every small turn, so no spiral, canting or other order lies lower.", "In a classical Monte Carlo (UppASD) it orders at 0.37 K, against 0.87 K in mean field. In one direction its order has next to no stiffness, since its layers or chains are hardly coupled or since couplings cancel, and a lone layer or chain of such spins never quite orders. So the Monte Carlo's figure is only an estimate: the temperature at which the order spreads across the finite sample that was simulated, or across one of its layers. Whether and where the real crystal orders would depend on its anisotropy and on quantum fluctuations, which are left out. The Curie–Weiss temperature is +0.87 K for these classical spins.", "Magnons, by UppASD's linear spin-wave theory without anisotropy: their band is 0.30 meV wide, and some spins twist almost freely, at least in one direction, so no stiffness is given for the long waves.", "The remaining notes are on the crystal's structure and ground state.", "Its volume ends 6% smaller than in the measured structure from which it began. The calculation leaves out thermal and zero-point expansion.", "Learned potentials relaxed some other structures of this formula and put them higher, and DFT didn't calculate them, so one may still be lower.", "The magnetic order is undecided, since the lowest states are too close to rank with confidence."]}, "run_times": {"this_property": ["r²SCAN+rVV10 single point, 15 runs (spin-polarised): from 18 s (42 atoms, 24 k-points) to 53 s (84 atoms, 12 k-points) on 16 vCPUs, summing to 8.4 min.", "UppASD, classical Heisenberg Monte Carlo temperature scan with the model's ground state and spin waves (2 spins and 4 couplings per cell, supercells of some thousands of spins): 17 s on 16 vCPUs (Intel Xeon).", "Together these used 2.3 vCPU-hours."]}}